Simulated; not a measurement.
{"formula": "AgCuSe", "space_group": "Pnma", "property": "relaxed structure and formation energy", "method": {"name": "r²SCAN", "program": "dft", "known_error": "On compounds other than oxides and halides in our tests, it missed measured formation enthalpies by 0.06 eV per atom and volumes by 1.6% on average. Its competing phases and elements may have used any of our builds. Put on one zero, their energies agreed within 0.13 meV per atom in nine of ten, but about one magnetic run in fifty ended in another state."}, "notes": ["A learned potential took the relaxation's first steps, and DFT finished it. No distortion of lower symmetry was looked for, except any that an order of spins or orbitals brings, so the crystal may be unstable against one.", "The hull is built from a list of measured and predicted phases of these elements, in the same method. Most of those were relaxed by a learned potential and then loosely by DFT, which in a few left the potential's cell as it was.", "In our tests the cohesive energies of 22 transition metals missed by 0.4 eV per atom on average, and a compound carries its elements' errors in proportion.", "The formation energy is relative to fcc Ag, fcc Cu and trigonal Se.", "r²SCAN puts Cu's and Ag's filled d levels too high, so such a compound's gap is typically 0.6 to 1.1 eV too narrow, and can close."], "caution": "Some of these results are doubtful; see the notes after them.", "values": {"formation_energy_eV_per_atom": -0.123, "energy_above_hull_meV_per_atom": 27, "cohesive_energy_eV_per_atom": 3.22, "band_gap_eV": 0.36, "gap_is_direct": false, "least_direct_gap_eV": 0.38, "density_g_per_cm3": 7.22, "volume_Å3_per_atom": 19.21, "magnetic_order": "none", "dimensions_of_bonding": 3, "is_polar": false, "nearest_neighbours_Å": {"Cu–Se": 2.37, "Ag–Se": 2.63}, "neighbours": {"Ag": "4 Se (1 at 2.63, 1 at 2.67 and 2 at 3.19 Å), 5 Cu (1 at 2.86, 2 at 2.94 and 2 at 3.04 Å) and 2 Ag at 2.97 Å", "Cu": "3 Se (2 at 2.37 and 1 at 2.42 Å) and 5 Ag (1 at 2.86, 2 at 2.94 and 2 at 3.04 Å) [CuSe₃ trigonal plane]", "Se": "3 Cu (2 at 2.37 and 1 at 2.42 Å) and 4 Ag (1 at 2.63, 1 at 2.67 and 2 at 3.19 Å)"}, "lowest_mixture_of_other_formulas": [{"formula": "Cu3Se2", "space_group": "P-42_1m", "share_of_atoms": 0.556, "formation_energy_eV_per_atom": -0.191, "structure_is_from": "the Materials Project"}, {"formula": "Ag2Se", "space_group": "P2_12_12_1", "share_of_atoms": 0.333, "formation_energy_eV_per_atom": -0.132, "structure_is_from": "the Materials Project"}, {"formula": "Ag", "share_of_atoms": 0.111}], "energy_above_that_mixture_meV_per_atom": 27}, "measured": ["Measured on AgCuSe (tetragonal, P4/nmm): density 7.91 g/cm³.", "Measured on CuAgSe (eucairite): density 7.887 g/cm³ (X-ray density).", "Measured on CuAgSe (Pmmn): volume 17.57 Å³/atom (diffraction)."], "structure": {"cell": {"a": 7.992, "b": 4.133, "c": 6.978}, "sites": [["Ag", "4c", 0.0276, 0.25, 0.1499], ["Cu", "4c", 0.2319, 0.25, 0.8129], ["Se", "4c", 0.2146, 0.25, 0.4663]], "relaxed_in": "r²SCAN", "before_relaxation": {"source": "a calculated one from the Open Quantum Materials Database", "space_group": "Pnma", "cell": {"a": 8.032, "b": 4.181, "c": 7.001}, "sites": [["Ag", "4c", 0.0242, 0.25, 0.1543], ["Cu", "4c", 0.2318, 0.25, 0.8199], ["Se", "4c", 0.2129, 0.25, 0.4697]]}}, "notes_on_the_results": {"notes": ["With a gap as narrow as this crystal's, r²SCAN can put the wrong valley lowest, as it does in Ge.", "Through its 4 Se, Ag shares edges with 2 Ag and 3 Cu, and corners with 8 Ag (Ag–Se–Ag 81 to 134°) and 6 Cu. Through its 3 Se, Cu shares edges with 3 Ag, and corners with 6 Ag and 6 Cu (Cu–Se–Cu 116 to 122°).", "Another structure of this formula, one from Alexandria in space group C2/m, lies 19 meV per atom below the crystal. That structure has a formation energy of −0.142 eV per atom and 20.0 Å³ per atom, and is listed with 6 atoms in its primitive cell. On its own mesh of k-points, that structure's gap is zero in r²SCAN.", "The relaxed crystal is itself among the listed phases, one built by analogy.", "No moments survive from a start with parallel spins.", "The band gap is indirect, from a point near k = (0.02, 0, 0.09) to Γ. At their nearest, the two edges' k-points lie 0.08 Å⁻¹ apart. The least direct gap lies at Γ. Here k is in the reciprocal axes of the conventional cell."]}, "run_times": {"relaxation_and_ground_state": ["The learned potential PET-MAD, first guess at the structure, which DFT may not use (12 atoms): 10 s on 4 vCPUs (Intel Xeon).", "r²SCAN single point, 5 runs (12 atoms): from 10 s (54 k-points, light settings) to 23 s (168 k-points) on 4 vCPUs (Intel Xeon), summing to 85 s.", "r²SCAN relaxation (12 atoms, 90 k-points, 7 steps): 12 s on 16 vCPUs (Intel Xeon).", "r²SCAN single point with band energies (12 atoms, 108 k-points, bands at 130 k-points): 16 s on 16 vCPUs (Intel Xeon).", "r²SCAN single point with band energies, 3 runs (12 atoms, 108 k-points): from 15 s (bands at 10 k-points) to 18 s (bands at 11 k-points) on 4 vCPUs (Intel Xeon), summing to 50 s.", "Together these used 17 vCPU-minutes."]}}